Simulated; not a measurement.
{"material": "amorphous Ba₀.₇Zr₀.₃O₁.₃ on GaN", "family": "amorphous insulators on GaN and silicon carbide", "design": {"channel": "GaN", "host": "Ba", "guest": "Zr", "share": 0.3, "nitrogen": 0}, "what": "one cell of amorphous Ba₀.₇Zr₀.₃O₁.₃", "formula": "Ba28Zr12O52", "method": "Quenched from the melt with the learned potential PET-MAD, which also gave the vibrations, and relaxed with its cell in r²SCAN (our DFT code). The gap with vibrations is from one snapshot, so its difference from the gap at rest is noisy. A gap is at Γ. It passes over one filled level for every 20 anions, and up to as many empty ones that are spread over fewer than ten atoms. The optical permittivity is from r²SCAN in VASP.", "check_against_measurements": {"summary": "Barriers for holes were compared with 18 photoemission values from three groups, mostly of simple oxides on GaN. A change of insulator within one group's values was 0.63 eV off, against 1.03 eV for predicting no change, but among the metal oxides alone it was hardly better than predicting no change. Barriers for electrons failed the same check (1.6 eV off, no better than no change), and oxynitrides, the interface's own dipole and the other properties are unchecked.", "properties": {"barrier for holes": {"bar": "missed, with an error in a change of 0.63 eV, where 0.5 was allowed and predicting no change gives 1.03", "least_change_taken_as_resolved": "0.65 eV"}}, "failed": {"barrier for electrons": "an error in a change of 1.63 eV, against a bar of 0.50 and 1.60 for predicting no change"}}, "known_limit": "Against 12 measured cases on GaN and SiC, ten of this method's conduction edges were within about 0.8 eV, as often high as low. MgO's was about 3 eV too low, and that of an oxide of Al and Ti 1.5 eV too high. So a change in the barrier for electrons between insulators was no better than predicting none.", "caveats": ["By our own rule, a cell is partly crystallised if its cations' strongest Bragg peak is over half a perfect crystal's. Glassy ones have 0.15 to 0.4 of it, and some lie between.", "The hybrid's gaps of these glasses can miss those of real films by about 2 eV either way. Silica's is 9.9 eV against a measured 8.9 (Afanas'ev and Stesmans, 2000), and MgO's barriers on GaN are 2.3 eV for holes and 0.1 for electrons, against a measured 1.2 and 2.8 (Supardan and colleagues, 2019)."], "quench_ps": 13.8, "partly_crystallised": false, "density_g_cm3": 4.931, "optical_permittivity_zz": 3.436, "gap_ev": {"r2scan": 2.975, "hse06": 3.758, "dielectric_dependent_pbe0": 4.803, "dielectric_dependent_pbe0_with_vibrations": 4.896}, "cations": {"Ba": {"anions_around": 5.429, "median_bond_angstrom": 2.685}, "Zr": {"anions_around": 5.25, "median_bond_angstrom": 2.073}}, "largest_force_left_ev_angstrom": 0.038, "structure_from_learned_potential": {"lattice_angstrom": [[12.564, 0.0, 0.0], [0.0, 12.564, 0.0], [0.0, 0.0, 12.564]], "sites_fractional": [["Ba", 0.928, 0.2184, 0.9444], ["Ba", 0.6886, 0.1388, 0.4432], ["O", 0.7787, 0.3471, 0.8744], ["O", 0.271, 0.9337, 0.4864], ["Ba", 0.3328, 0.9783, 0.7087], ["O", 0.7734, 0.9658, 0.5921], ["Zr", 0.2101, 0.4448, 0.4462], ["O", 0.2859, 0.1653, 0.6986], ["Ba", 0.702, 0.3961, 0.6881], ["Zr", 0.1945, 0.2908, 0.7246], ["O", 0.0285, 0.0059, 0.4905], ["O", 0.7717, 0.2288, 0.6045], ["Ba", 0.6913, 0.0572, 0.7506], ["Zr", 0.0501, 0.6463, 0.4678], ["O", 0.5022, 0.4131, 0.639], ["O", 0.1312, 0.9228, 0.6893], ["O", 0.8263, 0.2333, 0.302], ["Ba", 0.6158, 0.8369, 0.5531], ["O", 0.302, 0.7024, 0.2118], ["O", 0.5451, 0.2774, 0.363], ["Zr", 0.9561, 0.6541, 0.9562], ["O", 0.1263, 0.2834, 0.8668], ["O", 0.5433, 0.7231, 0.087], ["O", 0.7251, 0.4962, 0.4388], ["O", 0.7996, 0.4291, 0.1198], ["O", 0.7817, 0.1168, 0.0732], ["O", 0.4787, 0.8494, 0.4021], ["O", 0.3459, 0.5463, 0.5126], ["Zr", 0.8592, 0.1018, 0.2075], ["O", 0.4156, 0.632, 0.7326], ["Ba", 0.104, 0.9511, 0.9073], ["Ba", 0.3188, 0.7252, 0.4222], ["Zr", 0.7885, 0.471, 0.9656], ["Ba", 0.6718, 0.3006, 0.1867], ["Ba", 0.9059, 0.3706, 0.4692], ["Ba", 0.8008, 0.9203, 0.9863], ["O", 0.2555, 0.4429, 0.759], ["O", 0.1745, 0.9169, 0.0955], ["O", 0.5022, 0.0367, 0.535], ["Zr", 0.7931, 0.6191, 0.5169], ["O", 0.0942, 0.5093, 0.5445], ["Ba", 0.7775, 0.6034, 0.2446], ["Ba", 0.9334, 0.105, 0.6486], ["O", 0.7015, 0.6748, 0.6373], ["O", 0.448, 0.0196, 0.2578], ["O", 0.8155, 0.6179, 0.8824], ["O", 0.8573, 0.501, 0.6158], ["O", 0.2943, 0.8775, 0.8752], ["O", 0.164, 0.729, 0.5697], ["Ba", 0.5293, 0.4762, 0.4104], ["Ba", 0.2262, 0.7186, 0.7641], ["O", 0.0594, 0.2769, 0.6436], ["O", 0.6788, 0.8753, 0.8251], ["O", 0.1726, 0.586, 0.3582], ["O", 0.3287, 0.1435, 0.406], ["O", 0.1097, 0.3393, 0.3773], ["O", 0.8776, 0.0451, 0.8374], ["Zr", 0.1256, 0.8854, 0.5334], ["O", 0.095, 0.6239, 0.878], ["Ba", 0.8618, 0.8114, 0.7228], ["Zr", 0.3744, 0.4993, 0.66], ["O", 0.7434, 0.0114, 0.2914], ["Ba", 0.0055, 0.4805, 0.7354], ["Ba", 0.8771, 0.8881, 0.4014], ["Zr", 0.4083, 0.9971, 0.4117], ["O", 0.0757, 0.7983, 0.3932], ["Zr", 0.2708, 0.5481, 0.212], ["O", 0.3235, 0.4318, 0.3151], ["O", 0.7281, 0.7367, 0.4076], ["O", 0.2704, 0.3474, 0.5647], ["Ba", 0.1294, 0.0521, 0.2198], ["O", 0.3708, 0.5124, 0.0822], ["Ba", 0.1521, 0.1732, 0.4847], ["O", 0.9532, 0.4765, 0.965], ["Ba", 0.6075, 0.6827, 0.8249], ["O", 0.1387, 0.5235, 0.139], ["O", 0.998, 0.1839, 0.143], ["O", 0.9289, 0.7212, 0.552], ["O", 0.9179, 0.6797, 0.1065], ["Ba", 0.0834, 0.7574, 0.1948], ["Ba", 0.4388, 0.235, 0.5612], ["Ba", 0.3939, 0.2391, 0.2537], ["Ba", 0.9943, 0.386, 0.1942], ["O", 0.5842, 0.5065, 0.2136], ["Ba", 0.5983, 0.8719, 0.2459], ["O", 0.9576, 0.8106, 0.9108], ["O", 0.9267, 0.5782, 0.3862], ["O", 0.6225, 0.5194, 0.9712], ["Zr", 0.5239, 0.5679, 0.0861], ["Ba", 0.3571, 0.8491, 0.0654], ["O", 0.9553, 0.9714, 0.22], ["Ba", 0.1913, 0.4581, 0.9554]]}, "structure_after_r2scan": {"lattice_angstrom": [[12.583, 0.043, -0.233], [0.043, 12.507, 0.381], [-0.233, 0.381, 12.367]], "sites_fractional": [["Ba", 0.9244, 0.2162, 0.9428], ["Ba", 0.6929, 0.1398, 0.449], ["O", 0.7775, 0.3597, 0.8788], ["O", 0.2706, 0.9366, 0.4811], ["Ba", 0.3431, 0.9672, 0.7044], ["O", 0.7814, 0.9641, 0.5926], ["Zr", 0.2036, 0.4474, 0.4387], ["O", 0.2914, 0.1547, 0.7013], ["Ba", 0.7009, 0.3922, 0.6842], ["Zr", 0.1998, 0.2788, 0.7283], ["O", 0.0296, 0.0095, 0.4737], ["O", 0.7789, 0.223, 0.6149], ["Ba", 0.7074, 0.0455, 0.7639], ["Zr", 0.0458, 0.6494, 0.4667], ["O", 0.4975, 0.414, 0.6414], ["O", 0.133, 0.9251, 0.6834], ["O", 0.8243, 0.2336, 0.2986], ["Ba", 0.6219, 0.8429, 0.5563], ["O", 0.2993, 0.7151, 0.2125], ["O", 0.5394, 0.2816, 0.3687], ["Zr", 0.9905, 0.631, 0.9767], ["O", 0.1367, 0.2608, 0.8735], ["O", 0.5459, 0.728, 0.1016], ["O", 0.7178, 0.4997, 0.4408], ["O", 0.7942, 0.4399, 0.1286], ["O", 0.769, 0.1302, 0.0685], ["O", 0.4749, 0.8529, 0.4048], ["O", 0.3406, 0.5417, 0.5007], ["Zr", 0.8488, 0.103, 0.2028], ["O", 0.4042, 0.6308, 0.7217], ["Ba", 0.1146, 0.9683, 0.9003], ["Ba", 0.3148, 0.7291, 0.4227], ["Zr", 0.7939, 0.4802, 0.9686], ["Ba", 0.6648, 0.3062, 0.1856], ["Ba", 0.9066, 0.3716, 0.4727], ["Ba", 0.8377, 0.8824, 0.0025], ["O", 0.2632, 0.4258, 0.7671], ["O", 0.1769, 0.9389, 0.0986], ["O", 0.5039, 0.0366, 0.5348], ["Zr", 0.7909, 0.6198, 0.5154], ["O", 0.0936, 0.5069, 0.541], ["Ba", 0.7656, 0.6103, 0.2396], ["Ba", 0.942, 0.0894, 0.6477], ["O", 0.704, 0.6683, 0.6392], ["O", 0.4447, 0.0315, 0.2532], ["O", 0.847, 0.6163, 0.8842], ["O", 0.8573, 0.4965, 0.6171], ["O", 0.3043, 0.8798, 0.8803], ["O", 0.1627, 0.728, 0.5726], ["Ba", 0.5232, 0.4801, 0.4076], ["Ba", 0.2211, 0.7197, 0.7779], ["O", 0.0618, 0.2672, 0.6465], ["O", 0.6959, 0.8572, 0.8258], ["O", 0.1584, 0.5926, 0.3451], ["O", 0.3272, 0.1497, 0.4011], ["O", 0.1009, 0.3413, 0.3784], ["O", 0.8972, 0.0285, 0.8472], ["Zr", 0.1271, 0.8863, 0.5285], ["O", 0.0995, 0.5906, 0.8644], ["Ba", 0.8732, 0.788, 0.7371], ["Zr", 0.3667, 0.495, 0.6568], ["O", 0.7384, 0.0168, 0.2965], ["Ba", 0.0059, 0.4651, 0.7397], ["Ba", 0.8735, 0.8874, 0.4028], ["Zr", 0.4078, 0.0025, 0.4081], ["O", 0.0726, 0.8043, 0.3891], ["Zr", 0.2527, 0.569, 0.1985], ["O", 0.3014, 0.4377, 0.2969], ["O", 0.7202, 0.7438, 0.405], ["O", 0.2686, 0.3467, 0.5654], ["Ba", 0.1171, 0.049, 0.2346], ["O", 0.3603, 0.5333, 0.0766], ["Ba", 0.1562, 0.1726, 0.488], ["O", 0.96, 0.4548, 0.9871], ["Ba", 0.6005, 0.6802, 0.8132], ["O", 0.1209, 0.5753, 0.1027], ["O", 0.9892, 0.1845, 0.1462], ["O", 0.9283, 0.7193, 0.5538], ["O", 0.9046, 0.6861, 0.1021], ["Ba", 0.0709, 0.777, 0.1871], ["Ba", 0.4405, 0.2345, 0.5608], ["Ba", 0.3902, 0.2512, 0.2466], ["Ba", 0.9836, 0.3822, 0.1942], ["O", 0.5746, 0.4999, 0.2093], ["Ba", 0.5974, 0.8781, 0.2497], ["O", 0.0082, 0.7893, 0.9259], ["O", 0.9169, 0.5878, 0.3889], ["O", 0.6258, 0.535, 0.9732], ["Zr", 0.518, 0.5774, 0.0817], ["Ba", 0.3597, 0.8688, 0.0765], ["O", 0.9358, 0.9613, 0.1979], ["Ba", 0.201, 0.4359, 0.9603]]}, "run_times": ["r²SCAN and HSE06 on the channel's crystal in our DFT code (4 atoms): 11 s on 16 vCPUs (Intel Xeon).", "melt, quench and vibrations of the glass with PET-MAD, 6 runs (92 atoms): 1,248 to 2,220 s each on 4 vCPUs (AMD EPYC, Intel Xeon).", "r²SCAN relaxation of the glass in our DFT code, 6 runs (92 atoms): 288 to 543 s each on 16 vCPUs (AMD EPYC, Intel Xeon).", "levels of the glass in our DFT code, once with HSE06 and twice with dielectric-dependent PBE0, 6 runs (92 atoms): 293 to 688 s each on 16 vCPUs (AMD EPYC, Intel Xeon).", "melt and quench of the insulator on the channel with PET-MAD, 10 runs (276 atoms): 887 to 1,829 s each on 16 vCPUs (AMD EPYC, Intel Xeon).", "r²SCAN relaxation of the stack in our DFT code, 10 runs (366 atoms): 358 to 1,946 s each on 16 vCPUs (AMD EPYC, Intel Xeon)."]}